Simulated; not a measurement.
{"formula": "Cs3KCd2Pb2", "space_group": "Pm", "property": "spin–orbit splittings at the band edges", "method": {"name": "r²SCAN with spin–orbit coupling", "program": "dft", "known_error": "In our tests on 11 semiconductors with no atom heavier than tellurium, r²SCAN's split-off energies were typically 5% under the measured ones (in Carrier and Wei, arXiv:cond-mat/0403409), while its gaps are usually too narrow, and its spin splittings have had only one test against measurement (Sakano et al., arXiv:1205.3005)."}, "notes": ["The bands, and so the gap, were made self-consistent with spin–orbit coupling, with no atom moved.", "Coordinates of k are in the reciprocal axes of the conventional cell.", "The remaining notes are on the crystal's structure and ground state.", "Without spin–orbit coupling, the gap in r²SCAN of a compound of Pb, Bi or Po can be far wider than the real one, as it is in PbTe and Bi₂Te₃.", "With spin–orbit coupling a gap in r²SCAN is usually too narrow, so it needn't be nearer the real one than the gap without."], "values": {"r²SCAN_gap_without_the_coupling_eV": 0.49, "r²SCAN_gap_with_the_coupling_eV": 0.36, "valence_top_at": "near k = (0.19, 0.37, 0.21)", "conduction_bottom_at": "near k = (0, 0.04, 0)", "valence_spin_splitting_meV": 49, "conduction_spin_splitting_meV": 43, "conduction_spin_splitting_coefficient_α_eV_Å": 0.66}, "structure": {"cell": {"a": 7.192, "b": 6.939, "c": 7.688, "beta": 107.03}, "sites": [["Cs", "1a", 0, 0, 0], ["Cs", "1a", 0.3559, 0, 0.6771], ["Cs", "1b", 0.0775, 0.5, 0.3552], ["K", "1b", 0.7339, 0.5, 0.6837], ["Cd", "2c", 0.5377, 0.2475, 0.1883], ["Pb", "1a", 0.7907, 0, 0.4464], ["Pb", "1b", 0.3148, 0.5, 0.9137]], "relaxed_in": "r²SCAN", "starting_structure": "a calculated one from the Open Quantum Materials Database"}, "ground_state": {"method": "r²SCAN", "program": "dft", "energy_above_hull_meV_per_atom": 8, "magnetic_order": "none"}, "notes_on_the_results": {"notes": ["Without the coupling, neither edge is a threefold level that lies clear of the other bands, so no split-off energy is given.", "Spins at the valence edge: the band's two branches lie 49 meV apart. The edge is a valley away from the k-points at which time reversal makes them meet, so it has no linear coefficient. Of such points the band comes nearest to the edge at the zone-boundary point k = (0.5, 0.5, 0), 92 meV lower, near which its branches part by 2αk, with α of 1.04 eV Å roughly along [2 0 3], 0.91 along [0 1 0], and next to nothing at right angles to both.", "Spins at the conduction edge: the band's two branches lie 43 meV apart. The edge lies 0.038 Å⁻¹ from Γ, where time reversal makes them meet, and 12 meV lower than the band there. Near Γ they part by 2αk, with a linear coefficient α of 0.66 eV Å along [0 1 0], 0.60 along [1 0 −3], and next to nothing at right angles to both. The spins circle round the point at right angles to k, in Rashba's pattern. Their component along any one axis makes up at most 51% of their squared length, with each direction of k weighted by its splitting squared. Rashba's pattern makes up 99% of the spins' squared length, with the same weights."]}, "run_times": {"this_property": ["r²SCAN+SOC single point with band energies (8 atoms, 40 k-points, with a search for the band edges over many further k-points): 34 s on 16 vCPUs (AMD EPYC)."]}}